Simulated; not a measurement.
{"material": "amorphous SiO₂/largely crystalline HfO₂ with an oxide layer of 50% Ge and 50% La, at 3.6×10¹⁴ cations/cm²", "family": "thinner and thicker dipole layers between amorphous silica and largely crystalline hafnia", "design": {"dopant": "La", "codopant": "Ge", "share": 50, "cations": 4}, "added_cations_1e14_per_cm2": {"Ge": 1.81, "La": 1.81}, "method": "Learned potentials made this structure. NEP89 quenched the two films, and PET-MAD relaxed them, and then, with every mass set to 25 u, melted the middle of the stack at 5000 K, held it at 3200 K for 4.5 ps, cooled it to 1400 K in 9 ps and then to 100 K, and relaxed it. r²SCAN at 500 eV (PAW, Γ point, dipole correction) then relaxed it for up to 12 steps, towards 0.12 eV/Å. Atoms tagged 0 stayed where the potentials put them, and those tagged 2 moved as one body. The undoped stacks' and crystalline oxides' values were calculated beforehand in the DFT code, with the same PAW files. A threshold shift is the vacuum step of a blank, which is the same stack with a layer of HfO₂, less this stack's. The blank's layer has as many cations as this one. What HSE06 adds to the blank is taken from a blank with eight. No cell was tested for whether bonds still join the silica to the hafnia.", "check_against_measurements": "At this dose the method failed its check. With La, Al and Y, mean shifts from the blank were 0.165 V off, where predicting no shift gives 0.166, though the three came out in the measured order. From the stack with no layer, which wasn't the check's zero, they were 0.05 V off. The measured values were interpolated or scaled from other doses, and the other elements and quantities are unchecked at this one. No measured shift was compared for Ge. Measured with La alone, in other stacks: −55 mV for each 10¹⁴/cm² (Suarez-Segovia et al., IEEE Electron Device Letters), and −0.35 V from a cap of unknown dose (Sato et al., VLSI Symposium 2008).", "limits": "There is no silicon channel, gate metal or fixed charge, and the layer was put at the interface by hand. The potentials have no explicit long-range electrostatics. PET-MAD's energies favour large dipoles more than r²SCAN's do, so it probably exaggerates differences between layers. The slab's free faces can set its gap. The melt's height is fixed by an assumed volume for each oxide, which the added thickness mostly repeats.", "note": "This is one small glass. Its step scatters from glass to glass by 0.6 to 1.2 V, depending on the layer, so only the mean of many is a prediction. A state's shares are as the DFT code divides it among the atoms, and another division would give other shares.", "zero_of_the_shifts": "The blank only adds HfO₂ to HfO₂, which should shift nothing, yet its vacuum step lies 0.21 ± 0.05 V from that of the stack with no layer, for an unknown cause. So the zero of these shifts is unsure by about that much, and those from the blank were mostly more negative than the measured ones.", "threshold_shift_of_all_cells_V": {"mean": -0.225, "standard_error": 0.069, "cells": 127, "mean_from_the_stack_with_no_layer": -0.007}, "r2SCAN": {"vacuum_step_hafnia_less_silica_eV": -0.574, "slab_gap_eV": 3.996, "highest_filled_state_shares": {"O": 0.95, "Si": 0.0, "Hf": 0.05, "La": 0.0, "Ge": 0.0}, "lowest_empty_state_shares": {"O": 0.1, "Si": 0.01, "Hf": 0.01, "La": 0.87, "Ge": 0.01}, "threshold_shift_V": -0.486, "largest_force_left_eV_per_angstrom": 0.11, "dopants": {"Ge": {"effective_coordination_number": 3.95, "oxygen_bond_angstrom": 1.772, "share_of_its_oxygens_on_Si": 0.5, "share_of_its_oxygens_on_Hf": 0.5}, "La": {"effective_coordination_number": 3.95, "oxygen_bond_angstrom": 2.4, "share_of_its_oxygens_on_Si": 0.25, "share_of_its_oxygens_on_Hf": 0.75}}, "Si_O_Si_bridges": 44, "oxygens_on_one_Si": 8, "O_O_bonds": 0}, "structure_from_the_learned_potentials": {"cell_angstrom": [10.5, 10.5, 28.0], "elements": "O O Si O O O O Si Si O O Si O O O Si O O Si Si Si O O Si O O O Si O O Si Si O O O O O Si Si O O O Si Si O O Si O O Si O O O O O O O O O Si O Si Si O O O O Si Si O O Si Hf O O O Hf Hf O O O Hf O Hf O Hf Hf O O Hf Hf O O O O Hf O O O O Hf Hf O Hf Hf O O O O O O O O O Hf Hf Hf Hf O O O O O Hf O O Hf O O O O Hf O O O Hf Hf O O O Hf O O O O O O La O Ge O O Ge O La", "tags": "10001011101011000110110111110011001110110101000100010101111001010000100011221212111121222222212221121212211211221112122212211111111212221122122111111111111", "positions_angstrom": [[9.986, 2.998, 10.264], [0.514, 7.755, 8.03], [7.578, 5.099, 6.069], [5.448, 2.96, 7.423], [1.475, 10.094, 13.132], [6.96, 9.418, 5.851], [8.622, 10.278, 13.146], [9.964, 3.169, 11.886], [2.577, 0.59, 9.364], [1.35, 4.02, 5.484], [4.59, 7.699, 14.812], [0.034, 3.964, 6.469], [1.322, 1.567, 9.192], [3.864, 9.296, 12.71], [3.249, 5.728, 5.714], [6.077, 6.374, 8.322], [7.47, 6.648, 5.495], [10.079, 6.18, 10.002], [10.358, 1.484, 9.801], [3.808, 7.034, 6.479], [5.152, 3.141, 10.867], [6.114, 2.081, 10.157], [5.039, 7.69, 5.65], [4.365, 2.09, 13.417], [1.484, 5.682, 11.792], [7.794, 0.263, 10.647], [4.048, 2.591, 11.889], [5.646, 5.87, 11.384], [6.71, 7.757, 7.755], [0.316, 5.029, 7.66], [6.44, 0.532, 9.817], [2.459, 9.517, 11.954], [4.504, 6.445, 7.853], [2.979, 3.756, 7.556], [5.085, 3.307, 14.204], [2.664, 0.231, 10.918], [8.607, 6.718, 14.513], [4.164, 3.02, 8.38], [10.392, 6.051, 11.612], [8.666, 2.262, 12.371], [4.05, 3.232, 5.232], [2.088, 6.216, 9.344], [5.555, 2.891, 5.816], [8.757, 0.644, 11.86], [9.461, 0.794, 8.663], [3.743, 1.508, 8.788], [9.966, 0.881, 7.133], [5.371, 10.126, 10.669], [0.534, 10.145, 6.82], [2.902, 4.169, 5.964], [2.411, 9.718, 8.56], [6.215, 6.33, 9.936], [6.595, 4.036, 5.304], [6.049, 4.268, 11.571], [0.008, 2.388, 6.856], [5.387, 0.836, 13.153], [6.319, 6.297, 12.764], [4.032, 6.198, 11.356], [2.141, 8.129, 11.19], [0.559, 6.25, 8.671], [9.084, 4.483, 5.903], [5.329, 9.909, 12.324], [1.488, 8.949, 7.474], [4.375, 3.917, 9.686], [8.576, 0.774, 6.323], [6.12, 1.372, 5.641], [6.996, 5.216, 7.604], [7.029, 0.372, 6.577], [2.52, 6.557, 10.881], [2.605, 8.134, 6.588], [6.599, 0.377, 8.202], [6.583, 7.89, 6.131], [9.835, 0.24, 18.745], [3.288, 8.988, 19.096], [6.502, 5.504, 22.76], [1.583, 0.256, 20.954], [7.027, 1.914, 17.363], [2.694, 9.003, 21.236], [1.416, 7.265, 14.594], [9.36, 3.754, 20.756], [2.963, 1.903, 19.054], [6.943, 5.729, 17.507], [8.565, 0.236, 17.175], [9.504, 3.788, 18.639], [4.059, 2.006, 22.724], [2.899, 8.478, 15.469], [0.107, 0.252, 22.341], [4.113, 0.256, 20.76], [9.308, 2.005, 22.716], [2.697, 2.005, 21.245], [7.944, 5.503, 21.232], [9.306, 5.508, 22.712], [6.503, 8.999, 22.761], [7.972, 3.888, 17.118], [1.25, 2.004, 22.768], [5.358, 0.25, 22.345], [4.11, 3.753, 20.761], [0.276, 8.999, 18.466], [2.83, 5.501, 19.184], [6.829, 3.751, 20.953], [3.974, 7.066, 18.616], [5.357, 7.251, 22.339], [8.35, 7.265, 17.264], [5.358, 3.752, 22.346], [7.945, 2.003, 21.238], [7.541, 1.845, 15.366], [10.064, 9.047, 15.159], [1.58, 3.754, 20.955], [0.039, 5.466, 18.325], [7.259, 9.188, 15.465], [9.357, 7.252, 20.749], [6.83, 0.252, 20.951], [0.053, 2.084, 18.419], [5.194, 5.267, 18.317], [3.75, 3.74, 18.455], [0.105, 3.753, 22.344], [6.644, 7.578, 14.318], [2.694, 5.505, 21.238], [1.249, 5.506, 22.762], [9.361, 0.257, 20.754], [3.017, 7.14, 16.863], [4.108, 7.251, 20.754], [6.502, 2.0, 22.765], [3.922, 0.246, 18.342], [8.056, 2.046, 19.107], [3.006, 4.104, 16.691], [8.867, 0.155, 15.071], [5.22, 2.557, 17.695], [10.229, 0.564, 11.138], [3.244, 10.102, 16.575], [0.837, 2.637, 12.566], [0.105, 7.253, 22.336], [8.272, 9.063, 19.171], [1.576, 7.254, 20.944], [4.06, 9.001, 22.711], [7.944, 9.002, 21.23], [7.167, 9.032, 17.472], [6.413, 8.889, 12.831], [6.828, 7.253, 20.943], [1.251, 9.0, 22.761], [9.76, 7.266, 18.692], [9.309, 9.004, 22.706], [4.058, 5.506, 22.716], [9.609, 4.717, 12.238], [5.915, 0.085, 17.902], [5.801, 7.629, 17.821], [0.042, 1.314, 14.847], [3.773, 5.274, 15.14], [8.104, 5.487, 19.179], [10.162, 7.564, 14.258], [10.067, 7.378, 12.451], [6.286, 5.639, 15.522], [1.291, 1.31, 13.674], [2.94, 1.732, 14.119], [7.36, 3.965, 14.245]]}, "structure_after_r2SCAN": {"cell_angstrom": [10.5, 10.5, 28.0], "elements": "O O Si O O O O Si Si O O Si O O O Si O O Si Si Si O O Si O O O Si O O Si Si O O O O O Si Si O O O Si Si O O Si O O Si O O O O O O O O O Si O Si Si O O O O Si Si O O Si Hf O O O Hf Hf O O O Hf O Hf O Hf Hf O O Hf Hf O O O O Hf O O O O Hf Hf O Hf Hf O O O O O O O O O Hf Hf Hf Hf O O O O O Hf O O Hf O O O O Hf O O O Hf Hf O O O Hf O O O O O O La O Ge O O Ge O La", "tags": "10001011101011000110110111110011001110110101000100010101111001010000100011221212111121222222212221121212211211221112122212211111111212221122122111111111111", "positions_angstrom": [[9.981, 2.981, 10.275], [0.514, 7.755, 8.03], [7.578, 5.099, 6.069], [5.448, 2.96, 7.423], [1.431, 10.04, 13.074], [6.96, 9.418, 5.851], [8.596, 10.248, 13.143], [9.968, 3.15, 11.896], [2.582, 0.586, 9.374], [1.35, 4.02, 5.484], [4.603, 7.56, 14.796], [0.034, 3.964, 6.469], [1.318, 1.551, 9.212], [3.854, 9.248, 12.715], [3.249, 5.728, 5.714], [6.077, 6.374, 8.322], [7.47, 6.648, 5.495], [10.086, 6.175, 9.997], [10.351, 1.47, 9.814], [3.808, 7.034, 6.479], [5.118, 3.11, 10.875], [6.056, 2.034, 10.164], [5.039, 7.69, 5.65], [4.352, 2.012, 13.401], [1.499, 5.645, 11.752], [7.787, 0.276, 10.647], [4.009, 2.578, 11.9], [5.659, 5.828, 11.369], [6.71, 7.757, 7.755], [0.316, 5.029, 7.66], [6.427, 0.498, 9.823], [2.46, 9.476, 11.941], [4.504, 6.445, 7.853], [2.979, 3.756, 7.556], [5.089, 3.2, 14.214], [2.691, 0.203, 10.919], [8.632, 6.6, 14.491], [4.164, 3.02, 8.38], [10.408, 6.028, 11.605], [8.661, 2.253, 12.384], [4.05, 3.232, 5.232], [2.094, 6.2, 9.313], [5.555, 2.891, 5.816], [8.742, 0.631, 11.872], [9.461, 0.794, 8.663], [3.743, 1.508, 8.788], [9.966, 0.881, 7.133], [5.387, 10.042, 10.655], [0.534, 10.145, 6.82], [2.902, 4.169, 5.964], [2.411, 9.718, 8.56], [6.233, 6.304, 9.926], [6.595, 4.036, 5.304], [6.038, 4.226, 11.555], [0.008, 2.388, 6.856], [5.385, 0.782, 13.099], [6.345, 6.251, 12.735], [4.048, 6.168, 11.323], [2.162, 8.097, 11.156], [0.559, 6.25, 8.671], [9.084, 4.483, 5.903], [5.327, 9.834, 12.315], [1.488, 8.949, 7.474], [4.355, 3.904, 9.692], [8.576, 0.774, 6.323], [6.12, 1.372, 5.641], [6.996, 5.216, 7.604], [7.029, 0.372, 6.577], [2.537, 6.526, 10.852], [2.605, 8.134, 6.588], [6.599, 0.377, 8.202], [6.583, 7.89, 6.131], [9.844, 0.069, 18.762], [3.318, 8.8, 19.124], [6.561, 5.308, 22.788], [1.642, 0.06, 20.982], [7.057, 1.737, 17.389], [2.753, 8.807, 21.264], [1.421, 7.154, 14.619], [9.418, 3.559, 20.784], [3.018, 1.71, 19.088], [6.979, 5.567, 17.524], [8.581, 0.068, 17.179], [9.536, 3.608, 18.66], [4.118, 1.81, 22.753], [2.927, 8.323, 15.502], [0.166, 0.057, 22.37], [4.172, 0.061, 20.788], [9.367, 1.81, 22.744], [2.756, 1.81, 21.273], [8.002, 5.308, 21.26], [9.365, 5.313, 22.74], [6.562, 8.803, 22.789], [8.002, 3.724, 17.133], [1.309, 1.808, 22.796], [5.417, 0.055, 22.373], [4.169, 3.557, 20.789], [0.273, 8.823, 18.462], [2.879, 5.317, 19.209], [6.888, 3.556, 20.982], [4.013, 6.886, 18.643], [5.416, 7.055, 22.367], [8.382, 7.096, 17.261], [5.416, 3.556, 22.374], [8.004, 1.807, 21.266], [7.554, 1.721, 15.382], [10.08, 8.952, 15.136], [1.639, 3.558, 20.983], [0.05, 5.286, 18.338], [7.269, 9.06, 15.471], [9.416, 7.057, 20.777], [6.889, 0.057, 20.979], [0.075, 1.904, 18.428], [5.206, 5.09, 18.276], [3.783, 3.551, 18.488], [0.164, 3.558, 22.372], [6.644, 7.473, 14.311], [2.752, 5.31, 21.267], [1.308, 5.311, 22.79], [9.42, 0.062, 20.782], [3.076, 6.962, 16.871], [4.167, 7.056, 20.783], [6.561, 1.804, 22.793], [3.964, 0.054, 18.384], [8.1, 1.853, 19.128], [3.022, 3.879, 16.726], [8.874, 0.036, 15.079], [5.273, 2.398, 17.72], [10.214, 0.554, 11.147], [3.27, 9.927, 16.611], [0.822, 2.612, 12.607], [0.164, 7.058, 22.364], [8.291, 8.88, 19.19], [1.635, 7.058, 20.972], [4.119, 8.806, 22.739], [8.002, 8.807, 21.259], [7.2, 8.859, 17.48], [6.406, 8.826, 12.849], [6.886, 7.057, 20.971], [1.31, 8.805, 22.789], [9.77, 7.085, 18.711], [9.368, 8.809, 22.734], [4.117, 5.311, 22.744], [9.629, 4.7, 12.238], [5.947, -0.088, 17.924], [5.839, 7.457, 17.842], [0.034, 1.225, 14.848], [3.793, 5.113, 15.225], [8.13, 5.322, 19.199], [10.176, 7.46, 14.259], [10.106, 7.352, 12.45], [6.33, 5.52, 15.525], [1.271, 1.233, 13.663], [2.932, 1.628, 14.095], [7.388, 3.826, 14.307]]}, "run_times": ["melt and quench of 2 cells with the learned potential PET-MAD, 64 runs (155 atoms): 2,180 to 5,433 s each on 4 vCPUs (AMD EPYC, Intel Xeon).", "r²SCAN relaxation, 128 runs (155 atoms): 104 to 811 s each on 16 vCPUs (AMD EPYC, Intel Xeon).", "HSE06 single point, 4 runs (155 atoms): 494 to 588 s each on 16 vCPUs (AMD EPYC)."]}